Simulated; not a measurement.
{"formula": "HoAgSe2", "space_group": "I4_1md", "property": "dielectric response", "method": {"name": "r²SCAN perturbation theory, at 0 K", "program": "our DFT code", "known_error": "In our tests against measurements, in r²SCAN, electronic permittivities over 5, in transition metals' compounds, were typically 16% too high (12 crystals), but no tested crystal had 4f in the core without being an oxide."}, "notes": ["In our tests on crystals that have gaps under 1.5 eV and no Pb or Bi, the electronic permittivity was up to 40% off.", "The indices and the reflectance, at normal incidence, hold well below the gap and above the vibrations, and the polarisability is by Clausius and Mossotti's relation. A single permittivity is a mean over directions, and the single index and the reflectance follow from the mean electronic permittivity. The principal indices are listed lowest first, and the birefringence is their spread.", "Tensors have x along a and y in the plane of a and b, and a Born tensor is that of the atom at its site's listed position, with a row for each direction of the field. An element's sites are numbered in the structure's order.", "The listed frequencies are harmonic, at Γ and transverse, with each degenerate set given once, and a negative one is imaginary. Stability away from Γ wasn't calculated.", "The remaining notes are on the crystal's structure and ground state.", "A real form can lie above another if it is made at high pressure or temperature. DFT can also misrank two forms, as r²SCAN puts rutile above anatase, and hcp Co above bcc.", "Ho is calculated as trivalent, with its 4f electrons held in the core, so their moment and levels are left out. Its PAW file is pslibrary's, regenerated with an added f projector that was set by agreement with VASP.", "r²SCAN puts Cu's and Ag's filled d levels too high, so such a compound's gap is typically 0.6 to 1.1 eV too narrow, and can close."], "caution": "Some of these results are doubtful; see the notes after them.", "structure": {"cell": {"a": 5.634, "c": 12.289}, "sites": [["Ag", "4a", 0, 0, 0], ["Ho", "4a", 0, 0, 0.4646], ["Se", "4a", 0, 0, 0.2311], ["Se", "4a", 0, 0, 0.6946]], "relaxed_in": "r²SCAN", "starting_structure": "a calculated one from the Materials Project"}, "values": {"static_permittivity": null, "electronic_permittivity": 7.92, "ionic_permittivity": null, "refractive_index": 2.81, "principal_refractive_indices": [2.71, 2.865, 2.865], "birefringence": 0.156, "reflectance_below_the_gap": 0.226, "electronic_polarisability_Å3_per_formula_unit": 16.2, "static_permittivity_tensor": null, "electronic_permittivity_tensor": [[8.21, 0, 0], [0, 8.21, 0], [0, 0, 7.34]], "born_charges_e": [{"site": "Ag", "mean": 1.42, "tensor": [[1.51, 0, 0], [0, 1.57, 0], [0, 0, 1.19]]}, {"site": "Ho", "mean": 4.27, "tensor": [[4.41, 0, 0], [0, 4.41, 0], [0, 0, 3.99]]}, {"site": "Se1", "mean": -2.81, "tensor": [[-3.8, 0, 0], [0, -2.0, 0], [0, 0, -2.63]]}, {"site": "Se2", "mean": -2.88, "tensor": [[-2.05, 0, 0], [0, -4.04, 0], [0, 0, -2.56]]}], "infrared_active_frequencies_cm-1": [-19, 9, 47, 52, 92, 112, 130, 142, 172, 186], "permittivity_that_each_adds": null, "other_optical_frequencies_cm-1": [42, 90, 146, 162], "highest_polar_longitudinal_frequency_cm-1": 216}, "ground_state": {"method": "r²SCAN", "program": "our DFT code", "energy_above_hull_meV_per_atom": 35, "magnetic_order_without_4f_moments": "none"}, "notes_on_the_results": {"notes": ["The static permittivity is too unsure to count as a result. A polar vibration, at 19i cm⁻¹, is too near zero to tell whether the crystal would distort, since for such a vibration a real frequency under 20 cm⁻¹ can't be told from an imaginary one. From the electrons and the real vibrations alone, the static permittivity would be 23.7 in the plane of a and b and 18.4 along c, with a mean of 22.0.", "The lowest optical vibration's kinetic energy is 79% Ag and 14% Se, and the highest one's 87% Se and 13% Ho.", "The remaining notes are on the crystal's structure and ground state.", "The crystal lies 35 meV per atom above another structure of this formula, one built by analogy with a form of HoAgTe₂, in space group P-42_1m."]}, "run_times": {"this_property": ["Our DFT code, r²SCAN DFPT Γ-point phonons, permittivity and Born charges with their ground state (8 atoms, 75 k-points): 17 min on 4 vCPUs (Intel Xeon 6975P-C).", "Our DFT code, r²SCAN DFPT Γ-point phonons with their ground state (8 atoms, 288 k-points): 55 s on one H100 GPU.", "Together these used 67 vCPU-minutes and 55 s of an H100."]}}